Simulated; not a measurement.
{"formula": "Tl2AgHgCl6", "space_group": "C2/m", "property": "magnetic ground state among collinear orders", "method": {"name": "r²SCAN+rVV10", "program": "dft", "known_error": "On insulators without a U in our tests, it told rightly whether a magnet has a net moment or is an antiferromagnet in 124 of 135, missed measured ordered moments by 0.4 μB on average, and gave an order to 9 of 22 that really have none. Its competing phases and elements may have used any of our builds. Put on one zero, their energies agreed within 0.13 meV per atom in nine of ten, but about one magnetic run in fifty ended in another state."}, "notes": ["The moments are spins alone, and a site's is that within a sphere whose radius is about 0.4 of its atom's shortest bond.", "A label such as Cl2 counts that element's sites, in the structure's order.", "The values with spin–orbit coupling rest on a further run, with no atom moved and the spins started along c. All the others leave it out.", "Without a U, the gap in r²SCAN+rVV10 of a compound with moments on an open d shell can be several times too narrow."], "caution": "Some of these results are doubtful; see the notes after them.", "values": {"magnetic_order": "antiferromagnetic", "kind_of_order_is_decided_in_this_method": true, "net_moment_μB_per_formula_unit": 0.0, "site_moments_μB": {"Ag": [0.34, -0.34], "Cl2": [0.11, -0.11]}, "with_spin_orbit": {"sizes_of_spin_moments_μB": {"Ag": 0.34}}, "without_it_on_the_same_k_points": {"sizes_of_spin_moments_μB": {"Ag": 0.34}}, "list_of_orders": [{"order": "the ground state's order (spins opposed in all of the Ag–Ag pairs at 6.85 Å, none at 7.06 Å and none at 7.75 Å)", "energy_meV_per_magnetic_atom": -10.6}, {"order": "spins opposed in half of the Ag–Ag pairs at 6.85 Å, none at 7.06 Å and half at 7.75 Å", "energy_meV_per_magnetic_atom": -10.2}, {"order": "spins opposed in none of the Ag–Ag pairs at 6.85 Å, none at 7.06 Å and all at 7.75 Å", "energy_meV_per_magnetic_atom": -9.9}, {"order": "spins opposed in half of the Ag–Ag pairs at 6.85 Å, all at 7.06 Å and half at 7.75 Å", "energy_meV_per_magnetic_atom": -7.6}, {"order": "parallel spins", "energy_meV_per_magnetic_atom": 0}]}, "structure": {"cell": {"a": 11.754, "b": 7.065, "c": 7.778, "beta": 121.5}, "sites": [["Tl", "4i", 0.275, 0, 0.7897], ["Ag", "2a", 0, 0, 0], ["Hg", "2d", 0, 0.5, 0.5], ["Cl", "4i", 0.267, 0, 0.3614], ["Cl", "8j", 0.0498, 0.2439, 0.8238]], "relaxed_in": "r²SCAN+rVV10", "starting_structure": "a calculated one from the Alexandria database"}, "ground_state": {"method": "r²SCAN+rVV10", "program": "dft", "energy_above_hull_meV_per_atom": 42}, "notes_on_the_results": {"notes": ["By their coarse meshes of k-points, the list's energies can be several meV off.", "The crystal's relaxation began in space group P2_1/c with 20 atoms in the primitive cell, and ended within 0.03 Å of the higher symmetry of space group C2/m.", "Spins are opposed in all of the Ag–Ag pairs at 6.86 Å and in none at 7.06 Å. With its spins parallel, the net moment is 1.00 μB per formula unit, which counts the spin outside the spheres too.", "This is the lowest state found from seven collinear starts. The list's distances and energies, per Ag, are from rougher runs with fewer k-points, on the structure relaxed from parallel spins. With the two compared states relaxed and with the full k-points, this state lies 11.2 meV per Ag below parallel spins. The list leaves out further states, from +1.9 up. In the list, the state at 0 is a metal."]}}